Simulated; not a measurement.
{"formula": "BaTiO3", "space_group": "P6_3/mmc", "property": "surface energy and band edges", "of": {"face": "(1 0 -1 1)", "terminations": ["O (out of BaO3), with Ba at 0.37 Å beneath it as cut", "BaO2 (out of BaO3), with Ba at 0.37 Å beneath it as cut"]}, "method": {"name": "r²SCAN on a slab, with HSE06 for the band edges that are marked so", "program": "dft", "known_error": "In our tests on ten faces, ionisation energies were on average 0.4 eV off in HSE06 and 0.8 in r²SCAN, and up to 1.1 and 1.7 too low (MgO), and seven faces' affinities 0.3 and 0.4 eV off on average, and up to 0.9 and 1.2; the surface energy is untested."}, "notes": ["The cut shares one plane's atoms unevenly between the two sides, and a face that ends in a whole plane can have very different values.", "The cut breaks 29.2 Ba–O (2.88 to 3.00 Å) and 4.9 Ti–O (1.97 Å) bonds per nm², for the two new faces together.", "The slab's two sides differ, so its energy and stress are their means, and any pair of numbers is in the order of the terminations.", "The slab is bare and stoichiometric. A learned potential (PET-OMat) chose its cut and starting positions, from which r²SCAN relaxed it, with its middle held. A reconstruction may have been missed.", "The remaining notes are on the crystal's structure and ground state.", "A crystal with this formula and space group has been made, but this one began from another, predicted structure, and needn't have the same arrangement of atoms.", "The crystal lies 33 meV per atom above another structure of this formula, a measured one (COD 9016624) in space group R3m.", "The gap in r²SCAN is typically 20 to 30% too narrow, by our tests."], "values": {"mean_surface_energy_J_per_m2": 0.97, "ionisation_energy_eV": [5.01, 4.46], "electron_affinity_eV": [2.77, 2.22], "ionisation_energy_hse06_eV": [5.71, 5.17], "electron_affinity_hse06_eV": [2.39, 1.85], "mean_tensile_surface_stress_averaged_over_directions_N_per_m": 0.0, "outer_atoms_move_out_from_slab_middle_A": [{"O": -0.28}, {"O": {"least": -0.26, "greatest": -0.04}, "Ba": -0.26}]}, "measured": ["Measured on BaTiO3 (phase not stated): electron affinity 3.82 eV (conduction band minimum relative to vacuum).", "Measured on BaTiO3 (P4mm): electron affinity 3.82 eV."], "structure": {"cell": {"a": 5.757, "c": 9.467}, "sites": [["Ba", "2a", 0, 0, 0], ["Ba", "2c", "1/3", "2/3", 0.25], ["Ti", "4f", "1/3", "2/3", 0.6113], ["O", "6g", 0.5, 0, 0], ["O", "6h", 0.8149, 0.6298, 0.25]], "relaxed_in": "r²SCAN", "starting_structure": "a calculated one from the Alexandria database", "slab": {"atoms": 100, "thickness_A": 22.1, "surface_cell": {"a": 5.76, "b": 11.08, "gamma": 74.9}}}, "ground_state": {"method": "r²SCAN", "program": "dft", "energy_above_hull_meV_per_atom": 33, "magnetic_order": "none"}, "run_times": {"this_property": ["The learned potential PET-OMat, first guess at the structure, which DFT may not use (20 atoms): 10 s on 4 vCPUs (Intel Xeon).", "The learned potential PET-OMat, screening and relaxations of candidate slabs, 4 runs: from 2.0 min (at most 128 atoms, 1 face) to 12 min (at most 128 atoms, 13 faces) on 16 vCPUs (AMD EPYC), summing to 23 min.", "r²SCAN relaxation in a fixed cell, 6 runs (cell with vacuum): from 46 s (60 atoms, 6 k-points, 7 steps) to 2.7 min (120 atoms, 4 k-points, 8 steps) on 16 vCPUs (Intel Xeon), summing to 9.7 min.", "r²SCAN single point, 9 runs (cell with vacuum): from 41 s (60 atoms, 12 k-points) to 2.4 min (100 atoms, 8 k-points) on 16 vCPUs (Intel Xeon), summing to 12 min.", "r²SCAN single point, 4 runs: from 14 s (20 atoms, 81 k-points) to 72 s (60 atoms, 6 k-points, cell with vacuum) on 4 vCPUs (Intel Xeon), summing to 2.2 min.", "r²SCAN single point with band energies, 3 runs (cell with vacuum): from 3.3 min (100 atoms, 8 k-points, bands at 22 k-points) to 4.1 min (100 atoms, 12 k-points, bands at 18 k-points) on 16 vCPUs (Intel Xeon), summing to 11 min.", "r²SCAN single point with band energies (20 atoms, 48 k-points, bands at 1 k-point): 11 s on 4 vCPUs (Intel Xeon).", "HSE06 single point, 4 runs: from 23 s (20 atoms, 48 k-points) to 4.1 min (80 atoms, 4 k-points, cell with vacuum) on 16 vCPUs (Intel Xeon), summing to 11 min.", "Together these used 18 vCPU-hours.", "These runs were for 3 cuts of its faces together."]}}